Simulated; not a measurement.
{"formula": "RbBaInP2", "space_group": "C2/m", "property": "band gap", "method": {"name": "HSE06, without phonons or spin–orbit coupling, but for the values that name the coupling", "program": "dft", "known_error": "In our tests on 150 semiconductors to which it gave 1 to 4 eV, HSE06 missed the measured gap by 0.3 eV on average, and was up to about 1 eV too narrow in ionic ones."}, "notes": ["Coordinates of k are in the reciprocal axes of the conventional cell."], "values": {"band_gap_eV": 1.02, "gap_type": "indirect", "valence_top_at": "zone-boundary point k = (0, 0, 0.5)", "conduction_bottom_at": "Γ", "least_direct_gap_eV": 1.06, "least_direct_gap_at": "Γ", "band_gap_with_spin_orbit_eV": 1.02}, "structure": {"cell": {"a": 16.879, "b": 4.427, "c": 9.802, "beta": 117.01}, "sites": [["Rb", "4i", 0.0946, 0, 0.4325], ["Ba", "4i", 0.2361, 0, 0.1746], ["In", "4i", 0.4423, 0, 0.1008], ["P", "4i", 0.1196, 0, 0.8181], ["P", "4i", 0.3883, 0, 0.8024]], "relaxed_in": "r²SCAN+rVV10", "starting_structure": "a calculated one from the Alexandria database"}, "ground_state": {"method": "r²SCAN+rVV10", "program": "dft", "energy_above_hull_meV_per_atom": 69, "band_gap_eV": 0.64, "magnetic_order": "none"}, "notes_on_the_results": {"notes": ["Spin–orbit coupling doesn't change the gap in r²SCAN on this structure, and so is taken not to change HSE06's."]}, "run_times": {"this_property": ["HSE06 single point with band energies (10 atoms, 48 k-points, bands at 2 k-points): 15 s on 16 vCPUs (Intel Xeon).", "r²SCAN single point, 2 runs (10 atoms): 7 s (36 k-points) and 16 s (120 k-points) on 4 vCPUs (Intel Xeon).", "r²SCAN single point with band energies (10 atoms, 80 k-points, bands at 113 k-points): 10 s on 16 vCPUs (Intel Xeon).", "r²SCAN single point with band energies (10 atoms, 80 k-points, bands at 16 k-points): 14 s on 4 vCPUs (Intel Xeon).", "r²SCAN+SOC single point with band energies (10 atoms, 48 k-points, with a search for the band edges over many further k-points): 11 s on 16 vCPUs (Intel Xeon).", "Together these used 12 vCPU-minutes.", "Of these, the runs added for a study of the band edges with spin–orbit coupling (methods run: r²SCAN, r²SCAN+SOC) used 8.1 vCPU-minutes.", "A calculation may also rest on runs that weren't added for it."]}}